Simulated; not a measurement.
{"material": "amorphous SiO₂/largely crystalline HfO₂ with an oxide layer of 75% Ta and 25% Mo", "family": "dipole layers between amorphous silica and largely crystalline hafnia", "design": {"dopant": "Mo", "codopant": "Ta", "share": 75}, "added_cations_1e14_per_cm2": {"Mo": 1.81, "Ta": 5.44}, "method": "Learned potentials made this structure. NEP89 quenched the two films, and PET-MAD relaxed them, and then, with every mass set to 25 u, melted the middle of the stack at 5000 K, held it at 3200 K for 4.5 ps, cooled it to 1400 K in 9 ps and then to 100 K, and relaxed it. r²SCAN at 500 eV (PAW, Γ point, dipole correction) then relaxed it for up to 12 steps, towards 0.12 eV/Å. Atoms tagged 0 stayed where the potentials put them, and those tagged 2 moved as one body. The undoped stacks' and crystalline oxides' values were calculated beforehand in the DFT code, with the same PAW files. A threshold shift is the vacuum step of a blank, which is the same stack with a layer of HfO₂, less this stack's.", "check_against_measurements": "This method missed its check: for six elements, differences between mean shifts were 0.32 V off, where 0.25 was allowed and predicting no change gives 0.44. That supports a large change's direction, and not its size. The other quantities are unchecked. No measured shift was compared for Mo.", "limits": "There is no silicon channel, gate metal or fixed charge, and the layer was put at the interface by hand. The potentials have no explicit long-range electrostatics. PET-MAD's energies favour large dipoles more than r²SCAN's do, so it probably exaggerates differences between layers. The slab's free faces can set its gap. The melt's height is fixed by an assumed volume for each oxide, which the added thickness mostly repeats.", "note": "This is one small glass. Its step scatters from glass to glass by 0.6 to 1.2 V, depending on the layer, so only the mean of many is a prediction. A state's shares are as the DFT code divides it among the atoms, and another division would give other shares.", "zero_of_the_shifts": "The blank only adds HfO₂ to HfO₂, which should shift nothing, yet its vacuum step lies 0.26 ± 0.05 V from that of the stack with no layer, for an unknown cause. So the zero of these shifts is unsure by about that much, and those from the blank were mostly more negative than the measured ones.", "threshold_shift_of_all_cells_V": {"mean": -0.332, "standard_error": 0.071, "cells": 123, "mean_from_the_stack_with_no_layer": -0.061}, "r2SCAN": {"vacuum_step_hafnia_less_silica_eV": -0.416, "slab_gap_eV": 2.692, "highest_filled_state_shares": {"O": 0.95, "Si": 0.0, "Hf": 0.04, "Mo": 0.0, "Ta": 0.01}, "lowest_empty_state_shares": {"O": 0.39, "Si": 0.01, "Hf": 0.02, "Mo": 0.53, "Ta": 0.05}, "threshold_shift_V": -0.358, "largest_force_left_eV_per_angstrom": 0.486, "dopants": {"Mo": {"effective_coordination_number": 3.97, "oxygen_bond_angstrom": 1.813, "share_of_its_oxygens_on_Si": 0.1, "share_of_its_oxygens_on_Hf": 0.7}, "Ta": {"effective_coordination_number": 5.2, "oxygen_bond_angstrom": 1.943, "share_of_its_oxygens_on_Si": 0.19, "share_of_its_oxygens_on_Hf": 0.63}}, "Si_O_Si_bridges": 45, "oxygens_on_one_Si": 6, "O_O_bonds": 0}, "structure_from_the_learned_potentials": {"cell_angstrom": [10.5, 10.5, 30.0], "elements": "O O O O O O Si O O O O Si O Si O O O O O O Si Si O O O Si O O Si Si O O Si O O O Si Si O O O Si O Si O Si O O O O O Si Si Si O O Si Si O Si O Si O Si O O O Si O O O Si O O O Hf O O O Hf Hf Hf O O O Hf Hf O O O O O O O O O O O Hf O O Hf O Hf O Hf O O Hf Hf O O Hf O O Hf Hf Hf O O O O O Hf Hf Hf O O O O O O Hf O O O Hf Hf O O Hf Hf O O O O O O O O O O Mo O O O Ta O O O O O Ta Ta O O Ta O Ta Mo Ta O O", "tags": "10001101011011010100010001101011110100110100101110011000110110110010001012112222121121221212222111111221211221212112211222212111121221121112221211111111111111111111111111111", "positions_angstrom": [[5.593, 0.723, 12.625], [0.661, 9.747, 8.159], [6.392, 0.08, 5.894], [7.056, 6.276, 7.784], [9.108, 1.07, 11.72], [6.531, 4.452, 9.616], [3.548, 4.322, 8.406], [0.79, 0.29, 12.725], [1.014, 5.761, 5.536], [1.976, 9.026, 10.352], [2.175, 7.009, 15.93], [2.032, 4.522, 5.835], [3.22, 7.102, 11.384], [6.304, 9.373, 9.904], [0.21, 8.219, 6.041], [8.603, 2.065, 9.42], [8.786, 9.761, 6.884], [3.7, 5.306, 9.662], [6.623, 9.384, 8.308], [3.448, 2.837, 9.053], [7.683, 5.137, 8.714], [3.363, 8.696, 11.143], [4.848, 4.446, 7.436], [6.923, 8.059, 5.958], [3.56, 4.6, 5.183], [10.334, 6.313, 9.549], [4.985, 3.749, 11.816], [0.083, 6.417, 7.947], [1.553, 10.266, 9.418], [8.781, 2.547, 7.908], [7.077, 8.069, 10.529], [2.399, 4.698, 12.056], [2.293, 0.137, 13.23], [3.905, 5.378, 14.547], [0.452, 0.403, 5.78], [0.467, 2.925, 12.249], [10.4, 6.648, 6.337], [6.131, 1.59, 6.461], [1.209, 5.618, 10.027], [8.444, 7.36, 12.715], [1.228, 3.154, 5.386], [1.014, 4.362, 12.867], [7.602, 1.926, 7.02], [0.953, 1.858, 6.347], [10.2, 7.495, 10.697], [5.069, 4.354, 5.83], [8.861, 5.631, 9.742], [4.736, 9.146, 10.368], [7.279, 2.899, 11.529], [2.431, 1.623, 6.956], [10.278, 2.245, 7.401], [0.194, 1.405, 11.712], [7.896, 1.565, 10.777], [3.51, 1.493, 8.148], [5.62, 2.829, 5.509], [5.017, 1.381, 7.615], [6.967, 7.347, 11.992], [6.41, 4.275, 11.216], [8.871, 6.285, 5.851], [2.629, 5.705, 10.811], [0.84, 0.992, 10.246], [7.275, 6.494, 6.192], [6.638, 5.74, 11.883], [10.003, 7.079, 12.259], [2.263, 4.556, 7.447], [8.531, 4.134, 7.776], [6.903, 0.315, 10.445], [10.399, 9.663, 6.713], [6.222, 5.468, 5.437], [3.064, 0.186, 8.958], [0.175, 8.078, 13.349], [7.186, 9.444, 6.773], [7.717, 5.606, 17.588], [4.017, 10.163, 24.805], [2.451, 2.701, 16.194], [9.255, 7.863, 20.644], [9.254, 2.516, 22.803], [7.514, 7.723, 24.759], [7.52, 10.166, 24.808], [5.765, 3.764, 24.387], [9.272, 2.667, 20.743], [7.516, 1.105, 23.282], [2.29, 0.722, 19.63], [7.491, 1.364, 21.191], [4.015, 2.47, 24.754], [2.25, 2.498, 20.685], [4.02, 6.35, 23.281], [9.267, 10.486, 22.994], [1.432, 8.883, 18.596], [4.014, 4.913, 24.813], [3.859, 9.022, 20.592], [2.26, 2.51, 22.802], [0.52, 4.91, 24.817], [9.262, 7.764, 22.802], [5.769, 10.487, 22.99], [5.744, 4.047, 18.866], [3.959, 3.814, 20.633], [2.213, 6.421, 19.152], [5.78, 2.79, 20.678], [7.556, 6.684, 21.117], [3.977, 6.534, 21.134], [5.769, 9.015, 24.38], [5.762, 2.513, 22.799], [4.089, 5.372, 19.258], [7.515, 4.915, 24.817], [0.566, 5.1, 19.575], [9.826, 10.319, 15.28], [0.51, 2.468, 24.758], [9.264, 3.765, 24.392], [5.822, 7.835, 20.604], [5.768, 5.234, 22.997], [4.146, 1.368, 21.141], [7.517, 6.353, 23.287], [3.868, 0.576, 17.504], [0.54, 9.104, 20.945], [2.27, 9.012, 24.38], [0.52, 6.347, 23.285], [8.507, 1.218, 16.102], [9.888, 7.649, 16.183], [2.276, 7.759, 22.795], [7.509, 2.472, 24.76], [4.024, 7.721, 24.753], [9.268, 5.238, 23.005], [2.181, 7.914, 20.657], [4.016, 1.101, 23.28], [0.793, 7.261, 17.538], [1.857, 3.528, 18.992], [0.538, 1.078, 17.785], [0.448, 1.277, 21.091], [0.525, 7.718, 24.752], [7.504, 2.874, 17.107], [2.268, 5.232, 22.995], [9.268, 9.016, 24.385], [9.927, 6.732, 18.969], [4.862, 10.193, 15.169], [0.518, 10.159, 24.81], [0.695, 3.019, 17.187], [4.271, 0.133, 19.454], [7.605, 3.813, 20.386], [2.265, 10.484, 22.991], [0.516, 1.1, 23.284], [2.266, 3.764, 24.387], [0.524, 6.51, 21.184], [5.769, 7.762, 22.795], [9.552, 3.794, 18.817], [7.698, 0.123, 17.524], [7.34, 0.893, 14.531], [4.732, 2.4, 14.786], [10.404, 5.528, 12.514], [6.011, 8.335, 12.853], [0.48, 3.796, 21.094], [5.888, 9.381, 19.157], [2.682, 5.307, 15.706], [2.319, 0.154, 14.842], [7.584, 9.156, 20.858], [0.837, 5.15, 17.256], [9.429, 8.648, 14.748], [3.627, 5.027, 17.206], [9.168, 1.202, 19.402], [7.563, 8.778, 14.875], [2.976, 1.591, 12.728], [1.356, 4.466, 14.448], [3.544, 1.201, 15.858], [0.393, 0.016, 19.379], [9.811, 2.679, 15.886], [3.2, 9.478, 12.573], [4.684, 2.26, 12.942], [9.288, 9.324, 19.124], [6.243, 9.923, 14.054], [7.554, 4.125, 18.339], [7.534, 0.014, 19.434], [5.947, 1.368, 19.271], [5.46, 6.701, 19.05]]}, "structure_after_r2SCAN": {"cell_angstrom": [10.5, 10.5, 30.0], "elements": "O O O O O O Si O O O O Si O Si O O O O O O Si Si O O O Si O O Si Si O O Si O O O Si Si O O O Si O Si O Si O O O O O Si Si Si O O Si Si O Si O Si O Si O O O Si O O O Si O O O Hf O O O Hf Hf Hf O O O Hf Hf O O O O O O O O O O O Hf O O Hf O Hf O Hf O O Hf Hf O O Hf O O Hf Hf Hf O O O O O Hf Hf Hf O O O O O O Hf O O O Hf Hf O O Hf Hf O O O O O O O O O O Mo O O O Ta O O O O O Ta Ta O O Ta O Ta Mo Ta O O", "tags": "10001101011011010100010001101011110100110100101110011000110110110010001012112222121121221212222111111221211221212112211222212111121221121112221211111111111111111111111111111", "positions_angstrom": [[5.655, 0.758, 12.956], [0.661, 9.747, 8.159], [6.392, 0.08, 5.894], [7.056, 6.276, 7.784], [9.159, 0.873, 11.692], [6.56, 4.386, 9.616], [3.548, 4.322, 8.406], [0.877, 0.192, 12.809], [1.014, 5.761, 5.536], [2.048, 8.864, 10.214], [2.506, 6.111, 15.947], [2.032, 4.522, 5.835], [3.184, 7.009, 11.431], [6.351, 9.292, 9.908], [0.21, 8.219, 6.041], [8.634, 1.925, 9.374], [8.786, 9.761, 6.884], [3.726, 5.301, 9.66], [6.623, 9.384, 8.308], [3.448, 2.837, 9.053], [7.683, 5.137, 8.714], [3.397, 8.582, 11.079], [4.848, 4.446, 7.436], [6.923, 8.059, 5.958], [3.56, 4.6, 5.183], [10.378, 6.234, 9.543], [5.163, 3.5, 11.929], [0.083, 6.417, 7.947], [1.594, 10.173, 9.405], [8.781, 2.547, 7.908], [7.18, 7.982, 10.464], [2.454, 4.549, 12.028], [2.383, -0.002, 13.31], [3.989, 3.977, 14.489], [0.452, 0.403, 5.78], [0.491, 2.771, 12.151], [10.4, 6.648, 6.337], [6.131, 1.59, 6.461], [1.226, 5.47, 9.995], [8.539, 7.139, 12.639], [1.228, 3.154, 5.386], [1.085, 4.134, 12.85], [7.602, 1.926, 7.02], [0.953, 1.858, 6.347], [10.327, 7.385, 10.72], [5.069, 4.354, 5.83], [8.873, 5.624, 9.736], [4.788, 8.978, 10.309], [7.499, 2.855, 11.477], [2.431, 1.623, 6.956], [10.278, 2.245, 7.401], [0.238, 1.23, 11.741], [7.966, 1.453, 10.77], [3.51, 1.493, 8.148], [5.62, 2.829, 5.509], [5.017, 1.381, 7.615], [7.078, 7.203, 11.902], [6.484, 4.124, 11.228], [8.871, 6.285, 5.851], [2.634, 5.605, 10.822], [0.892, 0.832, 10.294], [7.275, 6.494, 6.192], [6.65, 5.63, 11.848], [10.111, 6.888, 12.255], [2.263, 4.556, 7.447], [8.531, 4.134, 7.776], [6.9, 0.228, 10.519], [10.399, 9.663, 6.713], [6.222, 5.468, 5.437], [3.064, 0.186, 8.958], [0.267, 7.83, 13.396], [7.186, 9.444, 6.773], [7.934, 4.906, 17.856], [4.299, 9.203, 24.854], [2.565, 2.139, 16.16], [9.518, 6.976, 20.688], [9.536, 1.556, 22.852], [7.795, 6.762, 24.808], [7.801, 9.205, 24.856], [6.046, 2.804, 24.436], [9.572, 1.767, 20.794], [7.798, 0.145, 23.331], [2.557, -0.179, 19.752], [7.813, 0.403, 21.213], [4.297, 1.51, 24.803], [2.521, 1.619, 20.748], [4.302, 5.39, 23.33], [9.548, 9.526, 23.042], [1.629, 8.086, 18.487], [4.296, 3.953, 24.862], [4.126, 8.12, 20.612], [2.542, 1.55, 22.851], [0.802, 3.95, 24.866], [9.543, 6.804, 22.851], [6.05, 9.527, 23.039], [6.005, 3.243, 19.028], [4.202, 2.906, 20.72], [2.482, 5.592, 19.198], [6.028, 1.903, 20.758], [7.841, 5.758, 21.13], [4.252, 5.607, 21.192], [6.051, 8.055, 24.428], [6.044, 1.553, 22.848], [4.327, 4.502, 19.337], [7.796, 3.954, 24.866], [0.858, 4.274, 19.648], [10.033, 9.709, 15.467], [0.792, 1.508, 24.807], [9.545, 2.804, 24.441], [6.095, 6.948, 20.642], [6.05, 4.274, 23.046], [4.434, 0.453, 21.2], [7.798, 5.393, 23.336], [4.062, -0.031, 17.641], [0.845, 8.184, 20.93], [2.552, 8.052, 24.429], [0.802, 5.387, 23.334], [8.65, 0.562, 16.247], [10.104, 6.98, 16.189], [2.558, 6.799, 22.844], [7.791, 1.511, 24.809], [4.305, 6.76, 24.802], [9.55, 4.277, 23.054], [2.477, 7.012, 20.75], [4.298, 0.141, 23.329], [1.03, 6.462, 17.489], [2.166, 2.725, 19.054], [0.93, 0.249, 17.827], [0.682, 0.355, 21.135], [0.807, 6.758, 24.801], [7.718, 2.209, 17.219], [2.55, 4.272, 23.044], [9.549, 8.056, 24.434], [10.249, 5.906, 18.985], [5.026, 9.624, 15.261], [0.8, 9.199, 24.86], [0.914, 2.18, 17.317], [4.543, -0.723, 19.493], [7.879, 2.894, 20.508], [2.546, 9.524, 23.04], [0.797, 0.14, 23.333], [2.548, 2.803, 24.436], [0.792, 5.598, 21.243], [6.051, 6.802, 22.844], [9.822, 3.02, 18.902], [7.905, -0.669, 17.594], [7.597, 0.484, 14.599], [5.026, 1.78, 15.254], [10.502, 5.341, 12.521], [6.137, 8.203, 12.763], [0.778, 2.894, 21.139], [6.164, 8.534, 19.23], [2.827, 4.363, 15.804], [2.48, -0.363, 14.881], [7.847, 8.231, 20.912], [1.165, 4.329, 17.219], [9.529, 8.108, 14.866], [3.896, 4.214, 17.225], [9.465, 0.402, 19.344], [7.668, 8.402, 14.863], [3.052, 1.527, 13.128], [1.402, 4.033, 14.416], [3.756, 0.571, 15.976], [0.676, -0.844, 19.384], [10.011, 1.96, 16.052], [3.272, 9.472, 12.432], [4.713, 2.297, 13.394], [9.528, 8.495, 19.21], [6.373, 9.659, 14.061], [7.81, 3.379, 18.518], [7.813, -0.853, 19.508], [6.202, 0.527, 19.334], [5.652, 5.867, 19.078]]}, "run_times": ["melt and quench of 2 cells with the learned potential PET-MAD, 64 runs (173 atoms): 2,261 to 5,002 s each on 4 vCPUs (AMD EPYC, Intel Xeon).", "r²SCAN relaxation, 128 runs (173 atoms): 143 to 1,154 s each on 16 vCPUs (AMD EPYC, Intel Xeon).", "HSE06 single point, 4 runs (173 atoms): 465 to 1,065 s each on 16 vCPUs (AMD EPYC, Intel Xeon)."]}